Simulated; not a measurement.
{"formula": "YCrO4F", "space_group": "C2/m", "property": "elastic stiffness", "method": {"name": "r²SCAN, from the stresses under strains of about 1% with the atoms relaxed, at 0 K", "program": "dft", "known_error": "In our tests of r²SCAN on semiconductors and insulators without moments, the bulk modulus was typically 6% from the measured one (167 crystals), and the shear modulus 4%, mostly too high (57)."}, "notes": ["The constants are the independent ones, in Voigt's notation, with x along a and y in the plane of a and b.", "The first three moduli are a polycrystal's, as Hill's means of Reuss's and Voigt's bounds, and they give the sound speeds and the Debye temperature. The hydrostatic bulk modulus is a single crystal's, in the limit of zero pressure. The minimum conductivity is Cahill's estimate of what vibrations alone would carry in the same solid fully disordered, at high temperature, and isn't the crystal's.", "An elastically stable crystal can still have unstable vibrations.", "The remaining notes are on the crystal's structure and ground state.", "In a chromate or an alkali metal's vanadate, the gap in r²SCAN can be too wide, as four were by 15 to 23% in our tests."], "caution": "Some of these results are doubtful; see the notes after them.", "structure": {"cell": {"a": 9.204, "b": 7.156, "c": 6.625, "beta": 106.63}, "sites": [["Y", "4i", 0.2046, 0, 0.1053], ["Cr", "4i", 0.3499, 0, 0.7225], ["O", "4i", 0.2594, 0, 0.476], ["O", "4i", 0.4697, 0, 0.2462], ["O", "8j", 0.1983, 0.3185, 0.153], ["F", "4i", 0.0143, 0, 0.8197]], "relaxed_in": "r²SCAN", "starting_structure": "a calculated one from the Alexandria database"}, "values": {"bulk_modulus_GPa": 77.1, "shear_modulus_GPa": 27.9, "young_modulus_GPa": 74.8, "poisson_ratio": 0.34, "elastically_stable": true, "elastic_constants_GPa": {"C11": 124, "C12": 34.2, "C13": 58.7, "C22": 183, "C23": 34.5, "C33": 138, "C44": 16.5, "C55": 41.1, "C66": 9.5, "C15": 12.2, "C25": -5.6, "C35": 7.1, "C46": -0.7}, "density_g_per_cm3": 3.56, "hydrostatic_bulk_modulus_GPa": 76.5, "bulk_modulus_bounds_GPa": [76.5, 77.8], "shear_modulus_bounds_GPa": [21.3, 34.6], "universal_anisotropy_index": 3.2, "bulk_over_shear_modulus": 2.76, "young_moduli_along_x_y_z_GPa": [94.9, 168, 108], "linear_compressibilities_along_x_y_z_per_TPa": [5.23, 3.65, 4.2], "longitudinal_sound_speed_km_per_s": 5.67, "transverse_sound_speed_km_per_s": 2.8, "mean_sound_speed_km_per_s": 3.15, "debye_temperature_K": 380, "minimum_lattice_thermal_conductivity_W_per_m_K": 1.0}, "ground_state": {"method": "r²SCAN", "program": "dft", "energy_above_hull_meV_per_atom": 4, "magnetic_order": "none"}, "notes_on_the_results": {"notes": ["The crystal is so anisotropic that its polycrystal's shear modulus, and what follows from that, is only a rough guide."]}, "run_times": {"this_property": ["r²SCAN relaxation in a fixed cell for the elastic constants, 4 runs (14 atoms, 100 k-points): from 16 s (2 steps) to 50 s (6 steps) on 4 vCPUs (Intel Xeon 6975P-C), summing to 1.9 min.", "r²SCAN relaxation in a fixed cell for the elastic constants, 4 runs (14 atoms, 100 k-points): from 11 s (5 steps) to 21 s (7 steps) on 16 vCPUs (AMD EPYC), summing to 57 s.", "r²SCAN relaxation in a fixed cell for the elastic constants (14 atoms, 100 k-points, 7 steps): 4 s on one H100 GPU.", "Together these used 23 vCPU-minutes and 4 s of an H100."]}}